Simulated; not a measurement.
{"material": "amorphous SiO₂/largely crystalline HfO₂ with an oxide layer of 75% Yb and 25% In", "family": "dipole layers between amorphous silica and largely crystalline hafnia", "design": {"dopant": "Yb", "codopant": "In", "share": 25}, "added_cations_1e14_per_cm2": {"In": 1.81, "Yb": 5.44}, "method": "Learned potentials made this structure. NEP89 quenched the two films, and PET-MAD relaxed them, and then, with every mass set to 25 u, melted the middle of the stack at 5000 K, held it at 3200 K for 4.5 ps, cooled it to 1400 K in 9 ps and then to 100 K, and relaxed it. r²SCAN in VASP at 420 eV (PAW, Γ point, dipole correction) then relaxed it for up to 12 steps, towards 0.12 eV/Å. Atoms tagged 0 stayed where the potentials put them, and those tagged 2 moved as one body. A threshold shift is the vacuum step of a blank, which is the same stack with a layer of HfO₂, less this stack's. The learned potential is poor for open 4f shells, so it melted Lu in place of Yb, and only the DFT relaxation tells the two apart. There Yb is trivalent, with its 4f electrons held in the core, so their levels are left out of the gap. Our DFT code has no PAW file of Eu, Gd or Yb with 4f in the core, so VASP calculated these cells. The undoped ones are our DFT code's.", "check_against_measurements": "This method missed its check: for six elements, differences between mean shifts were 0.32 V off, where 0.25 was allowed and predicting no change gives 0.44. That supports a large change's direction, and not its size. The other quantities are unchecked. No measured shift was compared for In. No measured shift was compared for Yb.", "limits": "There is no silicon channel, gate metal or fixed charge, and the layer was put at the interface by hand. The potentials have no explicit long-range electrostatics. PET-MAD's energies favour large dipoles more than r²SCAN's do, so it probably exaggerates differences between layers. The slab's free faces can set its gap. The melt's height is fixed by an assumed volume for each oxide, which the added thickness mostly repeats.", "note": "This is one small glass. Its step scatters from glass to glass by 0.6 to 1.2 V, depending on the layer, so only the mean of many is a prediction. A state's shares are of its weight inside VASP's PAW spheres, and another division would give other shares.", "zero_of_the_shifts": "The blank only adds HfO₂ to HfO₂, which should shift nothing, yet its vacuum step lies 0.26 ± 0.05 V from that of the stack with no layer, for an unknown cause. So the zero of these shifts is unsure by about that much, and those from the blank were mostly more negative than the measured ones. This layer's mean shift is negative from the blank and positive from the stack with no layer, so the calculation doesn't show which way it moves a threshold.", "threshold_shift_of_all_cells_V": {"mean": -0.165, "standard_error": 0.072, "cells": 125, "mean_from_the_stack_with_no_layer": 0.103}, "r2SCAN": {"vacuum_step_hafnia_less_silica_eV": -1.534, "slab_gap_eV": 2.609, "highest_filled_state_shares": {"O": 0.94, "Si": 0.0, "Hf": 0.05, "Yb": 0.0, "In": 0.0}, "lowest_empty_state_shares": {"O": 0.37, "Si": 0.01, "Hf": 0.07, "Yb": 0.05, "In": 0.51}, "threshold_shift_V": 0.01, "largest_force_left_eV_per_angstrom": 0.607, "dopants": {"In": {"effective_coordination_number": 4.56, "oxygen_bond_angstrom": 2.124, "share_of_its_oxygens_on_Si": 0.33, "share_of_its_oxygens_on_Hf": 0.89}, "Yb": {"effective_coordination_number": 5.35, "oxygen_bond_angstrom": 2.207, "share_of_its_oxygens_on_Si": 0.48, "share_of_its_oxygens_on_Hf": 0.63}}, "Si_O_Si_bridges": 40, "oxygens_on_one_Si": 16, "O_O_bonds": 0}, "structure_from_the_learned_potentials": {"cell_angstrom": [10.5, 10.5, 29.0], "elements": "O Si Si O O O Si O O O O Si O Si Si O Si Si O O O Si Si O O O O O O O O O Si O O O Si Si O O O Si O O O O Si O Si O Si O O O O Si O O Si Si O O Si Si O O Si O Si O O O Hf O O Hf O O Hf O O O Hf Hf Hf O O Hf O O Hf O O Hf O O O Hf O O O O O O Hf Hf O O O O O O O O O O O Hf Hf O O O O O O Hf Hf O O Hf O O Hf Hf Hf O O O O Hf O Hf Hf Hf O O O Yb Yb Yb In O Yb O O O O Yb O In O Yb O O", "tags": "11011110011110101111101110110111100101000000001100000110011111001001000012212211222112212211122211111112211121121222122111212212221122222111122111111111111111111111", "positions_angstrom": [[1.723, 2.516, 9.305], [1.814, 8.122, 9.374], [0.545, 3.571, 8.803], [8.646, 4.918, 11.816], [10.428, 4.266, 10.092], [0.742, 5.399, 12.375], [5.206, 6.568, 12.8], [4.433, 6.752, 5.216], [5.133, 9.379, 5.712], [8.424, 9.118, 10.091], [4.857, 5.501, 9.433], [9.38, 7.904, 10.542], [9.437, 10.49, 13.752], [8.955, 9.348, 6.852], [4.243, 8.991, 11.136], [5.259, 4.156, 5.272], [2.311, 2.101, 15.255], [7.306, 3.35, 15.218], [1.568, 9.423, 12.92], [4.374, 1.601, 9.828], [6.206, 5.322, 12.175], [8.358, 6.497, 8.106], [2.547, 0.141, 12.695], [7.28, 2.71, 12.148], [3.186, 3.453, 11.343], [4.256, 7.725, 7.653], [8.874, 6.631, 9.633], [10.282, 2.972, 12.491], [6.817, 6.023, 8.03], [7.409, 9.272, 19.479], [4.826, 6.098, 17.72], [8.043, 4.635, 14.527], [5.578, 0.554, 9.428], [9.848, 2.943, 7.828], [9.446, 10.3, 8.066], [4.014, 9.939, 12.433], [4.066, 5.213, 5.65], [2.899, 2.173, 10.428], [5.896, 3.523, 7.682], [5.955, 1.586, 5.757], [10.474, 4.151, 5.539], [6.244, 3.152, 6.136], [1.408, 8.662, 7.889], [2.59, 8.597, 5.649], [10.284, 9.016, 5.927], [8.441, 7.936, 7.426], [7.179, 4.174, 11.531], [9.364, 0.93, 10.752], [6.064, 0.06, 6.37], [7.864, 3.404, 5.95], [1.165, 8.214, 6.356], [2.559, 4.74, 5.202], [1.379, 4.453, 7.705], [7.183, 0.903, 9.474], [2.244, 1.002, 11.35], [1.242, 4.994, 6.154], [0.971, 6.608, 6.185], [2.483, 6.634, 9.216], [10.217, 4.397, 11.7], [8.641, 0.134, 9.548], [5.431, 9.69, 10.294], [6.994, 4.098, 9.933], [9.262, 3.897, 6.614], [3.867, 6.323, 8.443], [2.933, 8.982, 10.153], [5.434, 0.229, 7.87], [4.122, 8.143, 6.055], [0.457, 8.098, 10.227], [6.134, 4.733, 8.743], [9.126, 5.378, 7.256], [7.634, 10.082, 6.213], [3.843, 5.244, 7.249], [8.922, 1.572, 12.628], [5.56, 7.798, 21.981], [5.558, 0.021, 21.788], [0.479, 2.781, 17.844], [9.059, 7.797, 21.98], [7.311, 5.312, 23.742], [9.01, 5.514, 16.224], [10.468, 4.043, 19.359], [9.062, 0.021, 21.788], [0.309, 2.871, 23.792], [9.059, 4.019, 23.369], [9.091, 5.53, 19.667], [3.774, 2.098, 18.302], [3.808, 5.312, 23.743], [9.057, 2.547, 21.98], [0.506, 8.222, 17.72], [3.808, 8.12, 23.795], [7.309, 2.87, 23.798], [9.152, 0.016, 19.567], [1.97, 6.718, 17.974], [7.996, 1.95, 14.697], [9.061, 9.268, 23.371], [0.31, 8.12, 23.794], [0.31, 0.062, 23.745], [5.402, 8.806, 17.969], [3.717, 7.745, 18.472], [0.324, 9.066, 15.891], [10.473, 4.241, 16.64], [7.249, 6.576, 20.074], [2.337, 9.182, 17.95], [9.23, 7.736, 12.132], [0.308, 5.312, 23.743], [2.06, 4.018, 23.369], [7.352, 8.466, 17.454], [7.482, 4.223, 19.457], [7.779, 3.646, 16.764], [7.309, 0.061, 23.745], [3.825, 1.206, 20.139], [5.707, 3.492, 15.191], [9.061, 5.272, 21.785], [5.129, 3.644, 18.394], [2.06, 0.02, 21.788], [5.56, 5.272, 21.786], [5.56, 2.547, 21.982], [0.332, 9.183, 19.575], [5.56, 4.018, 23.37], [7.309, 6.683, 22.269], [2.489, 3.749, 18.11], [4.015, 5.874, 13.62], [0.27, 6.518, 20.26], [2.06, 2.546, 21.98], [7.364, 1.208, 20.144], [3.81, 2.871, 23.795], [3.809, 1.432, 22.271], [5.709, 5.358, 19.446], [7.31, 8.12, 23.796], [2.058, 5.272, 21.786], [2.06, 9.268, 23.37], [0.286, 1.143, 20.225], [3.873, 6.335, 20.087], [0.308, 6.682, 22.268], [5.56, 9.268, 23.371], [0.308, 1.432, 22.27], [2.059, 7.798, 21.978], [3.809, 0.062, 23.746], [9.58, 6.613, 17.96], [1.909, 1.268, 18.313], [2.008, 10.332, 19.692], [3.595, 2.0, 16.289], [7.308, 1.432, 22.271], [3.809, 6.683, 22.268], [5.623, 10.194, 19.645], [9.601, 6.788, 14.794], [7.38, 6.697, 16.652], [4.618, 7.473, 11.56], [2.564, 4.557, 12.946], [8.062, 6.439, 13.375], [4.214, 4.412, 16.299], [5.763, 0.28, 14.941], [9.23, 1.511, 17.986], [10.461, 8.621, 13.826], [2.518, 3.698, 14.869], [0.86, 1.753, 15.915], [7.433, 9.789, 15.986], [6.255, 7.417, 13.646], [9.398, 0.317, 15.964], [9.206, 9.413, 17.766], [7.195, 2.479, 18.417], [3.836, 9.132, 19.997], [1.84, 5.27, 19.542], [2.608, 1.179, 13.949], [5.602, 1.037, 18.12]]}, "structure_after_r2SCAN": {"cell_angstrom": [10.5, 10.5, 29.0], "elements": "O Si Si O O O Si O O O O Si O Si Si O Si Si O O O Si Si O O O O O O O O O Si O O O Si Si O O O Si O O O O Si O Si O Si O O O O Si O O Si Si O O Si Si O O Si O Si O O O Hf O O Hf O O Hf O O O Hf Hf Hf O O Hf O O Hf O O Hf O O O Hf O O O O O O Hf Hf O O O O O O O O O O O Hf Hf O O O O O O Hf Hf O O Hf O O Hf Hf Hf O O O O Hf O Hf Hf Hf O O O Yb Yb Yb In O Yb O O O O Yb O In O Yb O O", "tags": "11011110011110101111101110110111100101000000001100000110011111001001000012212211222112212211122211111112211121121222122111212212221122222111122111111111111111111111", "positions_angstrom": [[1.735, 2.533, 9.32], [1.834, 8.13, 9.359], [0.545, 3.571, 8.803], [8.672, 4.962, 11.824], [10.411, 4.276, 10.083], [0.83, 5.393, 12.346], [5.202, 6.571, 12.861], [4.433, 6.752, 5.216], [5.133, 9.379, 5.712], [8.424, 9.155, 10.08], [4.861, 5.508, 9.442], [9.406, 7.948, 10.48], [9.505, 10.55, 13.645], [8.955, 9.348, 6.852], [4.282, 8.936, 11.106], [5.259, 4.156, 5.272], [2.463, 2.006, 15.174], [7.432, 3.438, 15.186], [1.717, 9.369, 12.877], [4.382, 1.526, 9.857], [6.209, 5.361, 12.191], [8.358, 6.497, 8.106], [2.657, 0.106, 12.61], [7.292, 2.758, 12.195], [3.239, 3.418, 11.343], [4.256, 7.725, 7.653], [8.89, 6.65, 9.631], [10.3, 3.002, 12.473], [6.817, 6.023, 8.03], [7.389, 9.537, 19.273], [4.913, 6.409, 17.567], [7.874, 4.803, 14.456], [5.587, 0.492, 9.428], [9.848, 2.943, 7.828], [9.446, 10.3, 8.066], [4.142, 9.967, 12.361], [4.066, 5.213, 5.65], [2.919, 2.148, 10.404], [5.896, 3.523, 7.682], [5.955, 1.586, 5.757], [10.474, 4.151, 5.539], [6.244, 3.152, 6.136], [1.408, 8.662, 7.889], [2.59, 8.597, 5.649], [10.284, 9.016, 5.927], [8.441, 7.936, 7.426], [7.201, 4.216, 11.536], [9.392, 0.99, 10.689], [6.064, 0.06, 6.37], [7.864, 3.404, 5.95], [1.165, 8.214, 6.356], [2.559, 4.74, 5.202], [1.379, 4.453, 7.705], [7.177, 0.895, 9.492], [2.238, 0.987, 11.324], [1.242, 4.994, 6.154], [0.971, 6.608, 6.185], [2.482, 6.632, 9.221], [10.248, 4.434, 11.683], [8.648, 0.158, 9.512], [5.487, 9.569, 10.234], [7.002, 4.117, 9.949], [9.262, 3.897, 6.614], [3.867, 6.323, 8.443], [2.965, 8.978, 10.146], [5.434, 0.229, 7.87], [4.122, 8.143, 6.055], [0.481, 8.154, 10.222], [6.134, 4.733, 8.743], [9.126, 5.378, 7.256], [7.634, 10.082, 6.213], [3.843, 5.244, 7.249], [8.96, 1.601, 12.512], [5.657, 8.052, 21.81], [5.655, 0.275, 21.616], [0.522, 3.018, 17.609], [9.156, 8.052, 21.808], [7.408, 5.566, 23.571], [9.033, 5.72, 16.113], [10.603, 4.307, 19.108], [9.159, 0.275, 21.617], [0.406, 3.125, 23.621], [9.156, 4.273, 23.198], [9.203, 5.786, 19.528], [3.851, 2.41, 18.19], [3.905, 5.566, 23.571], [9.154, 2.801, 21.808], [0.55, 8.414, 17.567], [3.905, 8.374, 23.623], [7.406, 3.124, 23.626], [9.204, 0.23, 19.412], [2.079, 6.965, 17.783], [8.208, 2.094, 14.713], [9.158, 9.522, 23.2], [0.407, 8.374, 23.622], [0.407, 0.317, 23.573], [5.359, 9.183, 17.749], [3.769, 8.037, 18.319], [0.369, 9.216, 15.752], [10.487, 4.369, 16.326], [7.354, 6.86, 19.888], [2.352, 9.452, 17.823], [9.264, 7.802, 12.074], [0.405, 5.567, 23.571], [2.157, 4.272, 23.198], [7.308, 8.746, 17.289], [7.582, 4.512, 19.387], [7.806, 3.915, 16.707], [7.406, 0.315, 23.573], [4.004, 1.478, 19.938], [5.796, 3.146, 15.321], [9.158, 5.526, 21.614], [5.209, 3.945, 18.298], [2.157, 0.275, 21.616], [5.657, 5.526, 21.615], [5.657, 2.801, 21.81], [0.344, 9.438, 19.357], [5.657, 4.273, 23.198], [7.406, 6.937, 22.097], [2.669, 4.044, 17.689], [4.138, 5.785, 13.824], [0.394, 6.754, 20.069], [2.157, 2.8, 21.808], [7.424, 1.433, 19.98], [3.906, 3.125, 23.624], [3.906, 1.686, 22.099], [5.818, 5.654, 19.349], [7.407, 8.374, 23.625], [2.155, 5.526, 21.615], [2.157, 9.522, 23.199], [0.326, 1.345, 20.059], [3.96, 6.612, 19.907], [0.405, 6.936, 22.097], [5.657, 9.522, 23.2], [0.405, 1.686, 22.098], [2.156, 8.052, 21.806], [3.906, 0.316, 23.574], [9.736, 6.737, 17.757], [2.003, 1.648, 18.276], [2.021, 10.589, 19.538], [3.701, 1.584, 16.23], [7.405, 1.686, 22.099], [3.906, 6.937, 22.097], [5.645, 10.462, 19.517], [9.618, 6.875, 14.646], [7.459, 6.985, 16.539], [4.49, 7.403, 11.642], [2.636, 4.511, 12.931], [8.048, 6.568, 13.258], [4.285, 4.833, 16.195], [5.724, 1.032, 15.783], [9.334, 1.747, 17.811], [10.522, 8.661, 13.708], [2.811, 3.581, 14.857], [0.978, 1.796, 15.804], [7.249, 10.152, 15.815], [6.231, 7.508, 13.621], [9.495, 0.507, 15.806], [9.16, 9.607, 17.541], [7.344, 2.776, 18.387], [3.889, 9.401, 19.842], [1.953, 5.515, 19.364], [2.771, 1.134, 13.87], [5.721, 1.353, 17.885]]}, "run_times": ["melt and quench of 2 cells with the learned potential PET-MAD, 64 runs (164 atoms): 4,088 to 6,541 s each on 4 vCPUs (AMD EPYC).", "r²SCAN relaxation in VASP, 127 runs (164 atoms): 902 to 9,894 s each on 16 vCPUs (AMD EPYC, Intel Xeon).", "HSE06 single point in VASP, 4 runs (164 atoms): 1,234 to 2,274 s each on 16 vCPUs (AMD EPYC).", "r²SCAN relaxation in VASP, with no result as it passed its time limit: 24,004 s on 16 vCPUs (AMD EPYC)."]}